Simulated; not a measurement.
{"material": "amorphous Si₅₆B₂₉Al₁₅ oxynitride with 30% N", "nominal_atomic_percent": {"Al": 5.89, "B": 11.38, "N": 18.23, "O": 42.53, "Si": 21.98}, "how_its_cells_were_made": "The learned potential PET-MAD-S 1.6 cooled 6 melts of about 102 atoms (starting temperature 3900 to 4500 K) at 110 to 120 K/ps, with its pressure corrected to DFT's, to 45% of their starting temperature, and then to 300 K in a few ps. VASP, in r²SCAN+rVV10 without spin, then relaxed each glass's atoms and volume at 0 K. Springs kept the hot anions from pairing. So fast a quench leaves more disorder than a real glass has, and the composition may really crystallise or unmix.", "caution": "Some of these results are doubtful; see the notes after them.", "cell": "Number 1 of 6. One cell's values scatter about the glass's.", "atoms_in_the_cell": {"Al": 6, "B": 11, "N": 19, "O": 43, "Si": 23}, "structure": {"method": "A learned potential's quench, last relaxed in r²SCAN+rVV10 by our DFT code.", "cubic_cell_side_angstrom": 10.711, "positions_angstrom": {"Al": [[3.0, 8.85, 9.08], [9.51, 2.48, 1.53], [4.08, 3.08, 1.03], [2.19, 0.56, 2.55], [4.67, 6.38, 2.67], [0.73, 4.96, 3.65]], "B": [[3.54, 7.8, 0.81], [3.61, 0.33, 0.19], [5.88, 10.37, 10.54], [9.28, 10.27, 7.56], [9.43, 8.47, 5.68], [10.67, 7.19, 3.92], [7.11, 2.57, 0.41], [4.82, 1.31, 6.19], [7.01, 4.84, 4.05], [2.79, 2.65, 6.28], [0.4, 6.51, 6.06]], "N": [[3.36, 3.74, 5.44], [9.03, 7.98, 9.57], [4.5, 7.96, 1.84], [10.28, 8.22, 1.28], [0.8, 10.19, 2.07], [9.63, 8.99, 7.01], [8.13, 8.55, 4.98], [5.12, 6.17, 8.18], [1.22, 5.58, 5.38], [7.74, 6.93, 7.36], [4.87, 10.53, 0.81], [0.19, 6.06, 10.34], [4.21, 4.75, 10.61], [1.33, 2.41, 6.39], [10.04, 6.12, 3.28], [10.37, 7.46, 5.33], [8.04, 10.29, 8.36], [5.94, 3.11, 0.63], [2.91, 1.57, 0.67]], "O": [[2.4, 5.72, 8.76], [1.56, 5.14, 2.07], [3.67, 1.73, 6.83], [0.24, 1.78, 0.95], [7.83, 4.53, 2.99], [1.1, 7.82, 3.45], [6.91, 5.33, 9.87], [9.27, 10.39, 0.15], [7.35, 2.07, 7.96], [5.84, 0.53, 9.47], [9.77, 3.13, 7.74], [8.66, 2.04, 2.93], [8.49, 6.32, 1.03], [6.16, 9.55, 3.21], [3.51, 10.23, 2.97], [3.83, 7.47, 10.15], [5.88, 5.6, 1.76], [4.08, 3.16, 2.77], [10.67, 6.53, 7.59], [4.04, 8.67, 7.73], [1.42, 8.16, 8.93], [5.65, 7.68, 5.86], [5.69, 0.45, 6.84], [8.32, 2.26, 0.21], [3.34, 6.58, 6.34], [2.22, 7.98, 0.98], [5.91, 4.13, 4.36], [2.0, 1.49, 3.96], [10.13, 0.6, 7.47], [1.49, 3.74, 10.6], [1.08, 1.76, 9.06], [6.86, 9.41, 10.64], [9.91, 4.25, 1.39], [7.38, 4.46, 7.43], [8.73, 9.94, 2.69], [7.68, 0.44, 4.74], [5.08, 1.76, 4.92], [8.29, 2.85, 5.55], [7.29, 5.99, 4.75], [3.66, 5.85, 3.91], [10.19, 1.14, 4.87], [3.01, 10.32, 9.94], [0.23, 3.36, 3.89]], "Si": [[4.56, 7.35, 7.01], [8.29, 9.54, 9.87], [1.07, 6.61, 8.95], [7.21, 7.28, 5.71], [4.58, 3.19, 4.29], [5.87, 4.83, 0.34], [1.08, 8.52, 1.99], [3.9, 5.88, 9.42], [1.4, 2.1, 10.61], [9.2, 7.61, 7.92], [8.97, 5.42, 2.28], [0.26, 1.99, 7.67], [0.71, 4.84, 0.75], [0.78, 2.12, 4.76], [4.8, 9.59, 2.28], [8.7, 1.67, 4.48], [9.9, 9.86, 1.56], [6.78, 5.71, 8.26], [8.24, 3.13, 7.15], [2.92, 5.42, 5.31], [9.66, 7.14, 0.21], [7.62, 9.78, 3.87], [6.7, 0.61, 8.09]]}}, "density": {"method": "The volume that VASP's r²SCAN+rVV10 gave after the learned potential's quench.", "known_error": "It was 4% from the measured density (root mean square) in 45 oxide glasses and dense films.", "g_per_cm3": 2.54}, "thermal_conductivity": {"method": "Calculated by the harmonic theory of Allen and Feldman, in r²SCAN+rVV10 without spin, by our plane-wave PAW DFT code. That relaxed the cell's atoms again at its volume, to 0.003 eV/Å, and found its force constants by perturbation theory, at 500 eV and Γ. They were interpolated to 4×4×4 wavevectors, with the long-ranged forces of the Born charges. A mode's diffusivity sums its couplings to the others by the heat flux, and we gave that sum's delta function a Gaussian's standard deviation of 1.7 meV, which is four spacings of the lower half of the modes. The modes have Bose–Einstein statistics, and the structure is frozen at every temperature. Anharmonicity, the long free paths of sound waves, any electrons' heat and a film's interfaces are left out.", "known_error": "It usually reads low, and it failed its check on films. For about 55 bulk oxide glasses at room temperature, it gave a median 0.8 of the measured value, and 0.65 to 1.1 for eight in ten. About a quarter of those were measured as diffusivities, which we multiplied by our own heat capacities. For 19 oxide and nitride films the median was 0.8 too, but that range was 0.5 to 1.6, and it predicted the changes between one laboratory's films no better than assuming none. In–Zn and In–Ga–Zn oxides read 0.45 to 0.75, and no oxide of Hf or Zr could be checked. Other temperatures are nearly unchecked, and the cold values can be much lower still, as Si₃N₄'s was at 100 K.", "at_300_k_w_per_m_k": 1.01, "along_x_y_and_z_at_300_k_w_per_m_k": [1.08, 0.84, 1.1], "by_temperature_w_per_m_k": {"100 K": 0.441, "150 K": 0.648, "200 K": 0.802, "250 K": 0.917, "300 K": 1.01, "400 K": 1.13, "500 K": 1.21, "600 K": 1.26}}, "dielectric_response": {"method": "Perturbation theory in r²SCAN+rVV10 by our DFT code, on a shifted 2×2×2 mesh, with the ions' part from the harmonic modes at Γ. One soft mode can dominate that part in a cell.", "known_error": "These weren't themselves checked against measurements. In 356 oxide cells both constants were a median 2% above those of a method in VASP, whose static constant erred by about 25% against measured oxides. That one was 1.6 to 1.8 times too high for five of nine films with much La or Zr, and only 0.4 to 0.6 of the four highest measured constants, those of Nb₂O₅, SrTa₂O₆, LaLuO₃ and a bismuth borate.", "electronic_dielectric_constant": 2.78, "static_dielectric_constant": 5.53, "mean_born_charges_e": {"Al": 2.78, "B": 2.17, "N": -2.08, "O": -1.77, "Si": 3.26}}, "notes_on_the_results": {"caution": ["In this cell, as last relaxed in r²SCAN+rVV10 by our DFT code, boron has only two neighbours within 2 Å at 1 of 11 sites. The learned potential's fast quench often leaves such atoms, which a real glass needn't have. In r²SCAN+rVV10, cells with them typically have a harmonic mode at 1,800 to 2,100 cm⁻¹, which cells without them lack."]}, "run_times": ["r²SCAN+rVV10 relaxation, perturbation theory with a field and Allen–Feldman sums in our DFT code (102 atoms): 349 s on 16 vCPUs (AMD EPYC)."]}